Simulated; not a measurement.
{"material": "amorphous Zr₄₅Hf₂₇Ta₁₇Al₁₁ oxide", "family": "amorphous high-κ oxides", "design": {"base": "Zr", "second": "Hf", "second_percent": 27, "third": "Al", "third_percent": 11, "fourth": "Ta", "fourth_percent": 17, "nitrogen": 0}, "nominal_atomic_percent": {"Al": 3.63, "Hf": 8.91, "O": 67.0, "Ta": 5.61, "Zr": 14.85}, "method": "One cell of this glass, which learned potentials quenched from the melt and DFT then relaxed. One cell's values scatter about the glass's. Springs kept the hot anions from pairing. So fast a quench leaves more disorder than a real glass has, and the composition may really crystallise or unmix. VASP then calculated the cells in r²SCAN+rVV10 at one k-point, without spin. A cell counts as relaxed if no force is over 0.15 eV/Å. A learned potential proposes how the ions follow a strain or a field, and directions in which it slides are pinned. That can leave one cell's modulus a fifth too high. The moduli are Voigt's averages, an upper bound. Neighbours are counted within 1.32 times the cation's usual distance to its three nearest anions, and their means are over the cations. The mean bond length averages each kind of bond's median. The formation energy is from the elements' crystals and molecules, whose runs had their own cutoff and k-meshes, with no correction. The electrons' responses are plain r²SCAN's. The spectrum is of independent electrons on a finer mesh, with the empty bands raised by HSE06's shift. Tauc's line is fitted where α is 30,000 to 200,000 per cm, and no gap is given where it ends well below the cells' lowest transitions. The index is at 633 nm, from ε∞ in a finite field, with that spectrum's dispersion.", "check_against_measurements": {"summary": "Against measurements on dense films and bulk glasses of oxides and oxynitrides, this method's mean error, and its root-mean-square error in a change, were: density 1% low and 5% (45 cases); Young's modulus 18% low and 21% (29 cases); index 1% high and 3% (34 cases); dielectric constant κ 3% low and 37% (76 cases); Tauc gap 13% low and 23% (31 cases, and 1 with no value). Over amorphous materials of all sorts, they were 1% high and 2% for 50 bond lengths, and 1% high and 13% for 53 coordination numbers. No formation energy or thermal conductivity was compared.", "properties": {"density": {"bar": "met", "least_change_taken_as_resolved": "12%"}, "Young's modulus": {"bar": "missed, with an error in a change of 21% (23% among films), against a bar of 11% and 64% for predicting no change", "least_change_taken_as_resolved": "26%"}, "refractive index": {"bar": "missed, with an error in a change of 4.1% among films, against a bar of 3.5% and 19% for predicting no change", "least_change_taken_as_resolved": "7%"}, "dielectric constant κ": {"bar": "missed, with an error in a change of 37% (45% among films), against a bar of 15% and 90% for predicting no change", "least_change_taken_as_resolved": "57%"}, "Tauc gap": {"bar": "missed, with an error in a change of 23%, against a bar of 9% and 39% for predicting no change", "least_change_taken_as_resolved": "26%"}, "mean bond length": {"bar": "missed, with an error in a change of 2.7% among films, against a bar of 2% and 22% for predicting no change", "least_change_taken_as_resolved": "4%"}, "mean coordination number": {"bar": "missed, with an error in a change of 13% (15% among films), against a bar of 10% and 69% for predicting no change", "least_change_taken_as_resolved": "17%"}}}, "known_limit": "In the comparison with measurements, five of nine films with much La or Zr had a calculated κ of 1.6 to 1.8 times the measured one, though two of LaLuO₃ had a third too little. So a rise in κ that comes from adding either may not be real.", "atoms_in_the_cell": {"Al": 4, "Hf": 9, "O": 69, "Ta": 6, "Zr": 15}, "density_g_per_cm3": 6.972, "youngs_modulus_gpa": 143.07, "mean_coordination": 6.206, "mean_bond_length_angstrom": 2.071, "formation_energy_ev_per_atom": -3.51, "bulk_modulus_gpa": 91.687, "shear_modulus_gpa": 57.693, "failures": [], "structure_from_the_learned_potential": {"cubic_cell_side_angstrom": 10.815, "positions_angstrom": {"Al": [[8.684, 0.008, 5.335], [0.215, 10.068, 3.424], [2.914, 8.396, 9.477], [1.852, 9.085, 1.506]], "Hf": [[8.538, 9.114, 8.291], [8.996, 8.488, 1.394], [4.895, 3.2, 7.938], [3.771, 6.244, 5.102], [0.004, 10.563, 10.145], [5.868, 7.825, 10.511], [7.213, 4.615, 5.084], [2.986, 0.845, 10.145], [2.828, 5.484, 8.657]], "O": [[6.16, 1.688, 7.113], [9.584, 7.136, 2.902], [7.832, 6.242, 6.565], [0.921, 8.561, 10.048], [6.82, 2.779, 4.694], [8.293, 9.307, 6.223], [9.933, 0.456, 4.113], [4.469, 0.627, 0.75], [2.408, 4.791, 4.83], [7.131, 7.939, 4.031], [3.922, 2.761, 6.291], [10.445, 9.854, 8.014], [3.615, 9.954, 9.062], [4.329, 7.21, 9.175], [1.93, 6.001, 10.466], [0.026, 3.582, 10.779], [9.574, 3.096, 2.362], [8.186, 4.174, 0.396], [0.268, 5.086, 2.744], [5.202, 6.118, 0.811], [6.137, 9.892, 10.366], [6.747, 3.136, 9.283], [1.656, 7.427, 2.272], [5.599, 3.571, 1.15], [9.123, 9.283, 10.3], [4.092, 6.818, 3.118], [10.323, 0.984, 0.942], [7.017, 0.049, 4.801], [9.035, 1.531, 6.184], [2.809, 4.419, 1.884], [5.598, 5.593, 4.53], [7.514, 7.101, 1.097], [2.046, 9.883, 6.561], [1.989, 10.001, 3.126], [5.238, 7.63, 6.156], [10.778, 9.361, 1.812], [1.182, 2.404, 3.523], [7.877, 9.91, 2.09], [1.157, 1.178, 9.183], [9.789, 7.285, 8.275], [7.568, 5.226, 3.075], [0.846, 2.722, 6.021], [9.303, 4.312, 5.201], [0.162, 6.532, 5.892], [7.423, 1.284, 0.803], [4.544, 1.528, 9.024], [4.04, 5.493, 7.042], [4.907, 9.381, 4.097], [4.633, 4.595, 9.451], [9.971, 6.557, 0.328], [6.839, 6.139, 9.54], [0.053, 8.844, 4.699], [3.212, 8.279, 0.457], [0.557, 5.253, 8.449], [9.401, 1.718, 9.519], [2.51, 2.245, 0.769], [6.611, 8.371, 8.405], [5.537, 0.946, 2.876], [5.039, 10.293, 6.435], [5.609, 8.691, 1.651], [2.452, 3.521, 8.558], [3.209, 0.945, 4.816], [4.127, 2.955, 3.784], [9.467, 3.666, 7.871], [1.769, 10.467, 0.37], [2.379, 7.701, 5.062], [1.942, 7.424, 8.164], [7.641, 0.115, 8.382], [6.356, 4.353, 7.024]], "Ta": [[8.97, 2.221, 0.612], [0.274, 6.82, 9.711], [6.158, 10.534, 1.446], [6.314, 9.036, 5.284], [6.35, 4.508, 10.526], [2.53, 2.872, 5.004]], "Zr": [[6.135, 6.765, 2.748], [9.185, 5.283, 1.924], [5.527, 10.679, 8.349], [0.705, 8.552, 6.73], [3.172, 6.326, 1.393], [0.417, 3.087, 8.86], [5.954, 6.385, 7.637], [3.087, 9.771, 4.863], [5.404, 1.42, 4.967], [10.18, 2.54, 4.648], [9.666, 5.524, 6.969], [8.05, 2.09, 7.921], [1.085, 3.394, 1.723], [0.531, 6.865, 3.874], [4.26, 2.393, 1.896]]}}, "structure_relaxed_by_dft": {"cubic_cell_side_angstrom": 10.789, "positions_angstrom": {"Al": [[8.693, 10.78, 5.302], [0.239, 10.076, 3.358], [2.882, 8.375, 9.445], [1.896, 9.034, 1.469]], "Hf": [[8.516, 9.098, 8.302], [8.952, 8.47, 1.408], [4.858, 3.183, 7.924], [3.757, 6.231, 5.094], [0.028, 10.513, 10.203], [5.765, 7.829, 10.508], [7.206, 4.627, 5.06], [2.988, 0.878, 10.102], [2.808, 5.475, 8.616]], "O": [[6.132, 1.666, 7.088], [9.569, 7.129, 2.898], [7.785, 6.224, 6.551], [0.953, 8.506, 10.078], [6.881, 2.766, 4.693], [8.326, 9.276, 6.22], [9.921, 0.472, 4.074], [4.452, 0.646, 0.773], [2.38, 4.782, 4.834], [7.146, 7.878, 4.083], [3.846, 2.627, 6.332], [10.441, 9.794, 8.032], [3.606, 9.928, 9.039], [4.283, 7.17, 9.111], [1.929, 5.964, 10.432], [0.019, 3.603, 10.701], [9.551, 3.117, 2.338], [8.157, 4.166, 0.388], [0.287, 5.071, 2.722], [5.169, 6.081, 0.821], [6.119, 9.874, 10.356], [6.724, 3.146, 9.255], [1.637, 7.403, 2.232], [5.571, 3.529, 1.141], [9.091, 9.283, 10.296], [4.048, 6.787, 3.112], [10.394, 1.089, 0.952], [7.01, 0.025, 4.821], [9.029, 1.505, 6.175], [2.793, 4.343, 1.893], [5.576, 5.588, 4.52], [7.471, 7.107, 1.099], [2.036, 9.936, 6.483], [2.013, 9.96, 3.072], [5.191, 7.583, 6.153], [10.759, 9.385, 1.725], [1.16, 2.4, 3.548], [7.853, 9.887, 2.14], [1.134, 1.154, 9.181], [9.704, 7.233, 8.312], [7.535, 5.23, 3.057], [0.843, 2.732, 6.058], [9.3, 4.352, 5.17], [0.139, 6.572, 5.884], [7.426, 1.263, 0.809], [4.578, 1.517, 9.035], [4.024, 5.413, 7.006], [4.955, 9.316, 4.08], [4.629, 4.609, 9.411], [9.932, 6.545, 0.344], [6.794, 6.169, 9.541], [0.065, 8.852, 4.635], [3.282, 8.215, 0.434], [0.578, 5.239, 8.393], [9.357, 1.736, 9.49], [2.472, 2.214, 0.776], [6.561, 8.394, 8.346], [5.541, 0.978, 2.886], [5.001, 10.248, 6.402], [5.583, 8.675, 1.664], [2.476, 3.477, 8.569], [3.226, 0.95, 4.661], [4.181, 3.028, 3.845], [9.43, 3.666, 7.827], [1.834, 10.42, 0.356], [2.374, 7.7, 5.057], [1.906, 7.424, 8.135], [7.625, 0.121, 8.366], [6.33, 4.312, 6.983]], "Ta": [[8.948, 2.25, 0.574], [0.26, 6.781, 9.691], [6.144, 10.531, 1.462], [6.338, 8.987, 5.333], [6.31, 4.516, 10.519], [2.526, 2.855, 4.987]], "Zr": [[6.099, 6.78, 2.764], [9.163, 5.281, 1.922], [5.512, 10.628, 8.321], [0.723, 8.581, 6.671], [3.134, 6.246, 1.403], [0.429, 3.049, 8.775], [5.916, 6.35, 7.636], [3.129, 9.756, 4.811], [5.426, 1.443, 4.968], [10.142, 2.542, 4.671], [9.637, 5.533, 6.96], [8.0, 2.107, 7.891], [1.02, 3.317, 1.688], [0.537, 6.826, 3.868], [4.214, 2.404, 1.944]]}}, "run_times": ["melt and quench on the learned potential PET-MAD-S 1.6 (with VASP's single points, to correct its pressure), 6 runs (97 to 103 atoms): 5,214 to 7,336 s each on 4 vCPUs (AMD EPYC).", "r²SCAN+rVV10 relaxation in VASP, 6 runs (97 to 103 atoms): 253 to 852 s each on 16 vCPUs (AMD EPYC, Intel Xeon).", "r²SCAN response to a field in VASP, 4 runs (97 to 103 atoms): 1,366 to 2,378 s each on 16 vCPUs (AMD EPYC).", "r²SCAN response to a field in VASP (again, by damped steps, as the Born charges had missed their sum rule) (103 atoms): 2,064 s on 16 vCPUs (AMD EPYC).", "r²SCAN+rVV10 force constants in VASP, 4 runs (97 to 103 atoms): 343 to 757 s each on 16 vCPUs (AMD EPYC, Intel Xeon).", "r²SCAN+rVV10 elastic constants in VASP, 6 runs (97 to 103 atoms): 555 to 1,527 s each on 16 vCPUs (AMD EPYC, Intel Xeon).", "HSE06 levels in VASP, 4 runs (97 to 103 atoms): 193 to 303 s each on 16 vCPUs (AMD EPYC, Intel Xeon).", "r²SCAN optical spectrum in VASP, 4 runs (97 to 103 atoms): 332 to 689 s each on 16 vCPUs (AMD EPYC, Intel Xeon)."]}